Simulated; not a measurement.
{"formula": "Cr2Ti3Nb(PO4)6", "space_group": "P1", "property": "refractive index and optical absorption", "method": {"name": "r²SCAN+U by independent particles, moved to HSE06's gap, without excitons, local fields, phonons or spin–orbit coupling", "program": "dft", "known_error": "We have no test on magnets, and in our tests on 54 other crystals with direct gaps over 1.2 eV, it missed the refractive index measured below the gap by 3% on average."}, "notes": ["HSE06 can hold up moments and open a false gap in a compound that is really a metal, as many with one d electron or a mixed valence are.", "The onsets share the error of HSE06's gap. In our tests on 44 magnetic insulators of 3d metals, HSE06 missed the measured gap, mostly an edge of absorption, by 0.7 eV on average, and was usually too wide.", "The remaining notes are on the crystal's structure and ground state.", "In our tests on oxides, the gap in r²SCAN with a U missed measured ones by 0.5 eV on average, and was about as often too wide as too narrow.", "r²SCAN+U can choose the wrong magnetic order, or give one to a crystal that really has none.", "With a U, an order of the d orbitals can distort a crystal far more than it really does."], "caution": "Some of these results are doubtful; see the notes after them.", "structure": {"cell": {"a": 8.477, "b": 8.494, "c": 8.724, "alpha": 118.39, "beta": 91.78, "gamma": 118.54}, "sites": [["Cr", "1a", 0, 0, 0], ["Cr", "1a", 0.4984, 0.0053, 0.509], ["Ti", "1a", 0.1442, 0.7123, 0.8586], ["Ti", "1a", 0.3556, 0.2862, 0.6426], ["Ti", "1a", 0.8619, 0.2856, 0.1423], ["Nb", "1a", 0.646, 0.7093, 0.3548], ["P", "1a", 0.0518, 0.7917, 0.2478], ["P", "1a", 0.2551, 0.5136, 0.4646], ["P", "1a", 0.4501, 0.2036, 0.961], ["P", "1a", 0.5522, 0.7884, 0.0328], ["P", "1a", 0.7532, 0.4785, 0.5363], ["P", "1a", 0.956, 0.2035, 0.7486], ["O", "1a", 0.0083, 0.5714, 0.1792], ["O", "1a", 0.0518, 0.8313, 0.0933], ["O", "1a", 0.0988, 0.3441, 0.2753], ["O", "1a", 0.1056, 0.1733, 0.6762], ["O", "1a", 0.2026, 0.6363, 0.6206], ["O", "1a", 0.2422, 0.9646, 0.4089], ["O", "1a", 0.2558, 0.0399, 0.9535], ["O", "1a", 0.3311, 0.401, 0.5011], ["O", "1a", 0.3943, 0.8203, 0.0081], ["O", "1a", 0.4168, 0.6912, 0.4395], ["O", "1a", 0.4338, 0.1821, 0.777], ["O", "1a", 0.5026, 0.4307, 0.1236], ["O", "1a", 0.5093, 0.5723, 0.883], ["O", "1a", 0.5784, 0.8166, 0.2248], ["O", "1a", 0.5911, 0.3071, 0.5561], ["O", "1a", 0.6077, 0.1793, 0.0034], ["O", "1a", 0.6831, 0.5949, 0.486], ["O", "1a", 0.7483, 0.9655, 0.0531], ["O", "1a", 0.7562, 0.0226, 0.5861], ["O", "1a", 0.8125, 0.367, 0.3814], ["O", "1a", 0.8896, 0.807, 0.3205], ["O", "1a", 0.9093, 0.6606, 0.7232], ["O", "1a", 0.9428, 0.1655, 0.9059], ["O", "1a", 0.9866, 0.4167, 0.8071]], "relaxed_in": "r²SCAN+U (U = 1 eV on Cr and 1.4 eV on Ti)", "starting_structure": "a calculated one from the Materials Project"}, "values": {"refractive_index_at_long_wavelengths": 1.9, "electronic_permittivity": 3.63, "refractive_index_at_589_nm": 1.73, "refractive_index_at_589_nm_by_polarisation": {"at 33° from a": 1.67, "at 57° from a": 1.72, "at 6° from c": 1.81}, "birefringence_at_long_wavelengths": 0.285, "birefringence_at_589_nm": 0.137, "abbe_number": null, "onset_of_direct_absorption_at_1_per_μm_eV": 1.36, "onset_above_band_gap_eV": 0.0, "onset_of_direct_absorption_at_10_per_μm_eV": 1.42, "direct_absorption_at_589_nm_per_μm": 0.63, "efficiency_of_an_ideal_solar_cell_0.5_μm_thick_by_direct_absorption_percent": 23.4}, "ground_state": {"method": "r²SCAN+U", "program": "dft", "energy_above_hull_meV_per_atom": 46, "magnetic_order": "antiferromagnetic", "kind_of_order_is_decided_in_this_method": false}, "notes_on_the_results": {"notes": ["Every transition is moved up by 0.70 eV, which makes the least direct gap 1.36 eV, as in HSE06. That is also its band gap.", "The transition across r²SCAN+U's least direct gap is weak: its Kane energy 2|p|²/m is 0.05 eV, as a mean over polarisations. No transition at that point up to 3.0 eV higher has a mean Kane energy of 1 eV. But absorption is strong just above that gap, so the transition across the least direct gap doesn't describe the edge.", "Some polarisation reaches 1 per μm at 1.36 eV, and at 1.54 eV all of them do, a spread of 0.18 eV. The first polarisation lies at 36° from a and the last at 19° from c, 90° apart.", "Up to 8 eV, the mean ε₂, smoothed by 0.1 eV, has peaks of 2.6 at 1.4 eV, 0.26 at 2.5 eV, 0.23 at 3.4 eV and 2.0 at 6.5 eV.", "Light of 589 nm lies above the direct gap, so the index there is the real part of a complex one, which we haven't tested and which can change fast with the wavelength. The mean index rises by 0.0772 from 656 to 486 nm, for an Abbe number of 9.6, which doesn't count, since the crystal absorbs at or near those wavelengths.", "Sunlight (AM1.5G) offers 34.5 mA/cm² above the band gap of 1.36 eV, of which a film 500 nm thick on a mirror, with no reflection at its front, absorbs 24.3. With only the radiative loss of a perfect absorber with that gap, a film's efficiency would be 23.4%. That is as uncertain as the absorption near the edge.", "The shift exceeds the gap that it corrects, so the strength of the absorption near the edge is uncertain. Where that absorption is strong, the index is uncertain too, even at long wavelengths. In a magnet one shift for all transitions is crude, and those within an ion's own shell, which colour many such crystals, are missing.", "The remaining notes are on the crystal's structure and ground state.", "The crystal's relaxation began in space group R3 with 36 atoms in the primitive cell, and didn't keep that symmetry.", "The magnetic order is undecided, since the lowest states are too close to rank with confidence.", "The gap depends on the order: in r²SCAN+U and on the same k-points, another state, with a net moment of 1.0 μB per formula unit, has a gap that is 0.06 eV wider."]}, "run_times": {"this_property": ["HSE06 single point with band energies (72 atoms, 4 k-points, bands at 4 k-points, spin-polarised): 1.9 min on 32 vCPUs (AMD EPYC).", "r²SCAN+U single point with independent-particle optics (72 atoms, 72 k-points, 512 bands, k·p interpolation between the k-points, spin-polarised): 10 min on 32 vCPUs (AMD EPYC).", "r²SCAN+U single point with independent-particle optics (72 atoms, 72 k-points, 1 k-point for the optics, 150 empty bands, spin-polarised): 38 min on 16 vCPUs (AMD EPYC).", "Together these used 17 vCPU-hours."]}}